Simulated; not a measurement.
{"compound": "Fe(C10H14O2)(CO)3", "formula": "C13H14FeO5", "g_per_mol": 306.1, "ligands_with_charges_guessed_from_their_bond_lengths": {"C10H14O2": "CC(=O)OC1=CC(C)(C)CC=C1, bound by 4 C", "CO": "[C-]#[O+], bound by 1 C"}, "crystal": "The start is a measured structure (at 100 K, Romanski et al., 2012, doi:10.1039/c2dt30662j; COD 7020143). As it's used here, it's in P-1 and is made of molecules, with 2 C13H14FeO5 in a primitive cell.", "method": "Plane-wave PAW DFT in VASP 6.6.1, at 520 eV, without spin–orbit coupling. rev-vdW-DF2 relaxed the crystal, with its cell and in its starting symmetry unless a mode at Γ proved clearly unstable, and the free molecule. r²SCAN-D4, r²SCAN+rVV10 and, in all but the dearest crystals, PBE0-D4 are single points on those structures. The compound is taken to stay this crystal and to evaporate whole: melting, other crystal forms, the loss of a ligand and decomposition weren't calculated, so a value doesn't show that it can be sublimed. Each molecule is in a cube that keeps it over 9 Å from its images, with a dipole correction. The crystal's k-mesh is 3×2×1 for its energies, in a primitive cell of 6.1×7.5×14.9 Å. PBE0's exact exchange is cut off at 7 Å in both phases. No larger or smaller molecule was tried in the vapour. Every method shares rev-vdW-DF2's harmonic vibrations. The crystal has no thermal expansion or disorder, which overstates the entropy of sublimation and the pressure. The gas is ideal, with one conformer and any mirror image. Above its melting point the real pressure is the liquid's, which is lower. The vibrations come from finite differences, of 0.007 Å in the gas and 0.007 Å in the crystal, in a cell of 198 atoms at one k-point, with Phonopy and no dipole–dipole correction. Imaginary modes count as real, and none as under 8 cm⁻¹. By our own approximation, each group that can turn has a weak further spring, so that its entropy tends to a free rotor's and doesn't grow without limit.", "known_errors": ["In a check against measurements, rev-vdW-DF2 met our marks for enthalpies and temperatures, but missed our mark for changes between like compounds. They're mostly halides, carbonyls, cyclopentadienyls and β-diketonates, with no amide or alkoxide. Some vibrations, single points and gases' shapes were redone after its first scores.", "On 69 measured crystals the enthalpy's mean error was 13% in rev-vdW-DF2, 13% in r²SCAN-D4, 19% in r²SCAN+rVV10 and 11% in PBE0-D4, with biases of +8%, +3%, +17% and +3%. Part of that is the measurements', as two of one compound differ by 13% on average, in the 39 that have several. In rev-vdW-DF2 the change between 92 like pairs was off by 14 kJ/mol (81% of its mean size), with the right sign in 40 of the 53 changes of 10 kJ/mol or more.", "On 29, the kelvins at which a measured pressure is reached were off by 8%, 12%, 8% and 12%, in that order of methods, and the pressures by a mean 1.0, 1.6, 1.0 and 1.7 powers of ten. For the 16 metal-organics, hypothetical packings included, log10 of the calculated pressure over the measured one averaged +1.2, +1.9, +0.1 and +2.4, and 9 M(acac)3's entropies of sublimation were 12 to 20% too high, which r²SCAN+rVV10's high enthalpies offset.", "Hypothetical packings were off by 24% in 25 enthalpies and 15% in 6 temperatures, in rev-vdW-DF2. The worst temperature, ZrBr4's, was off by -44%.", "A second DFT program, our DFT code, repeated 44 early crystals' static energies on the same structures. It differed by a mean 1.5% in r²SCAN+rVV10, but was always lower in rev-vdW-DF2: by 4 to 7% for compounds with carbon, and by up to 18% for halides.", "In small crystals, 680 eV (six tested) or finer grids (five) moved the static energies by 0.6% at most. Another 3 Å on the least vacuum and the mesh's least repeat (eleven) moved them by up to 0.3%, or 2% in SbI3. A larger cell for the vibrations moved six crystals' entropies by up to 1.6%, and their lowest optical modes by up to 7%, but in 39 whose first cell had forces of over 0.04 eV/Å it moved the entropy by up to 6%, and in 17 of those a low mode by 10 to 58%. ", "For a random 30 early molecules of over 35 atoms, a longer search of the gas's shapes, from another seed, gained at most 0.6 kJ/mol (0.3% of the static energy). "], "spin": {"net_unpaired_electrons": "0", "about": "No other spin of the crystal's own molecule was calculated."}, "sublimation": [{"change": "Fe(C10H14O2)(CO)3, crystal → Fe(C10H14O2)(CO)3, gas", "static_energy_kJ_per_mol": {"rev-vdW-DF2": 107.8, "r²SCAN-D4": 99.1, "r²SCAN+rVV10": 115.7, "PBE0-D4": 91.9, "range": "23.8 kJ/mol, 23% of their mean size"}, "enthalpy_at_298_K_kJ_per_mol": {"rev-vdW-DF2": 102.5, "r²SCAN-D4": 93.7, "r²SCAN+rVV10": 110.4, "PBE0-D4": 86.6, "range": "23.8 kJ/mol, 24% of their mean size"}, "entropy_at_298_K_and_1_bar_J_per_mol_K": 230, "zero_point_change_kJ_per_mol": -3.6}], "vapour_pressure_over_the_crystal": {"°C": [25, 75, 125], "log10_Pa": {"r²SCAN-D4": [0.6, 2.9, 4.7], "r²SCAN+rVV10": [-2.3, 0.4, 2.5], "PBE0-D4": [1.9, 4.0, 5.6]}, "K_at_which_it_is_133_Pa_(1_Torr)": {"rev-vdW-DF2": 360, "r²SCAN-D4": 329, "r²SCAN+rVV10": 388, "PBE0-D4": 304, "range": "84 K, 24% of their mean size"}}, "parts_of_the_first_static_energy_kJ_per_mol": {"parting_the_rigid_molecules_in_rev-vdW-DF2": 111.8, "their_relaxing_in_the_gas_in_rev-vdW-DF2": -4.0, "the_D4_term_of_r²SCAN-D4": 60.5, "the_D4_term_of_PBE0-D4": 99.2}, "in_rev-vdW-DF2": {"mean_bonds_Å": {"measured": {"Fe–C": 1.959}, "relaxed_crystal": {"Fe–C": 1.95}, "gas": {"Fe–C": 1.948}}, "crystal": {"density_g_per_cm3": 1.567, "short_contacts_between_molecules_Å": {"O···C": 2.99, "C···H": 2.69, "O···H": 2.44, "Fe···C": 4.23}, "lowest_optical_modes_at_Γ_cm-1": "30 32 49 49 53 60 63 64 68 70 74 80", "space_group": "P-1", "hall_symbol": "-P 1", "cell_Å_and_degrees": [6.074, 7.451, 14.926, 78.102, 89.898, 79.101], "fractional_sites": "Fe 0.8618 0.8536 0.2666; O 0.7285 0.5020 0.3539; O 0.1863 0.7185 0.1383; O 0.1510 0.8483 0.4244; O 0.2756 0.3380 0.2943; O 0.5819 0.1292 0.3638; C 0.7816 0.6402 0.3171; C 0.0613 0.7742 0.1902; C 0.0340 0.8471 0.3627; C 0.3864 0.2589 0.3641; C 0.3357 0.2826 0.4595; C 0.6838 0.4255 0.1131; C 0.0568 0.2334 0.0929; C 0.7058 0.0974 0.0831; C 0.8222 0.2246 0.1297; C 0.6309 0.9436 0.1521; C 0.8377 0.1476 0.2331; C 0.5321 0.9823 0.2346; C 0.6450 0.0931 0.2777; H 0.1788 0.3840 0.4583; H 0.4751 0.3300 0.4887; H 0.3211 0.1471 0.5031; H 0.7654 0.5121 0.1492; H 0.5129 0.4274 0.1382; H 0.6730 0.4896 0.0394; H 0.1414 0.3191 0.1284; H 0.0433 0.2961 0.0189; H 0.1631 0.0932 0.1027; H 0.5571 0.1811 0.0409; H 0.8192 0.0350 0.0352; H 0.5736 0.8347 0.1242; H 0.9425 0.2119 0.2718; H 0.3934 0.9223 0.2666"}, "gas": {"Fe(C10H14O2)(CO)3": {"search": "The learned potential OrbMol-v2 relaxed 56 shaken starts, with any groups turned, and no other isomer tried. DFT relaxed the shape that it has in the crystal's start, and the potential's lowest. The second ended lower, by 1.0 kJ/mol.", "ligand_atoms_at_bonding_distance": "Fe has 7 C", "dipole_D": 4.36, "symmetry_within_0.3_Å": {"symmetry_number": 1, "is_chiral": true}, "lowest_modes_cm-1": "34 44 46 71 78 80 88 99 100 109 138 170", "structure_Å": "Fe 0.125 -0.538 -0.664; O 0.626 -2.768 1.176; O -1.923 -2.008 -2.175; O 2.340 -0.798 -2.564; O -2.746 -0.723 1.411; O -0.863 0.374 2.134; C 0.427 -1.898 0.429; C -1.108 -1.438 -1.573; C 1.471 -0.697 -1.796; C -2.025 -0.365 2.317; C -2.207 -0.655 3.778; C 1.297 3.289 0.935; C 3.048 1.972 -0.273; C 0.762 2.292 -1.342; C 1.542 2.099 -0.017; C -0.413 1.343 -1.436; C 1.010 0.836 0.661; C -1.194 1.003 -0.282; C -0.404 0.722 0.863; H -3.189 -1.111 3.938; H -2.105 0.264 4.370; H -1.419 -1.348 4.110; H 1.770 3.112 1.915; H 0.219 3.446 1.101; H 1.720 4.215 0.516; H 3.596 1.851 0.676; H 3.430 2.879 -0.769; H 3.280 1.110 -0.914; H 0.400 3.334 -1.428; H 1.428 2.128 -2.205; H -0.952 1.354 -2.389; H 1.631 0.451 1.478; H -2.270 0.840 -0.297"}}}, "run_times": ["r²SCAN single point on a molecule, to choose its spin, in VASP (33 atoms): 49 s on 16 vCPUs (AMD EPYC).", "rev-vdW-DF2 relaxation of a crystal and its cell in VASP (66 atoms): 1,020 s on 16 vCPUs (Intel Xeon).", "rev-vdW-DF2 force constants of a crystal by finite differences in VASP, 5 runs (198 atoms): 4,358 to 7,281 s each on 16 vCPUs (AMD EPYC, Intel Xeon).", "phonons and free energies from the force constants, in Phonopy (66 atoms): 3 s on 4 vCPUs (AMD EPYC).", "single points on a crystal, up to r²SCAN+rVV10, in VASP (66 atoms): 282 s on 16 vCPUs (Intel Xeon).", "single points on a crystal, up to PBE0, in VASP (66 atoms): 1,909 s on 16 vCPUs (Intel Xeon).", "rev-vdW-DF2 single point on a molecule in its crystal's shape, in VASP (33 atoms): 134 s on 16 vCPUs (Intel Xeon).", "a search of a molecule's shapes, with the learned potential OrbMol-v2 (33 atoms): 230 s on 8 vCPUs (AMD EPYC).", "rev-vdW-DF2 relaxation of a molecule in VASP, 2 runs (33 atoms): 1,193 to 2,406 s each on 16 vCPUs (AMD EPYC, Intel Xeon).", "rev-vdW-DF2 force constants of a molecule by finite differences in VASP, 4 runs (33 atoms): 1,776 to 3,252 s each on 16 vCPUs (AMD EPYC, Intel Xeon).", "single points on a molecule, up to r²SCAN+rVV10, in VASP (33 atoms): 349 s on 16 vCPUs (Intel Xeon).", "single points on a molecule, up to PBE0, in VASP (33 atoms): 299 s on 16 vCPUs (Intel Xeon)."]}